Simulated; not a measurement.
{"formula": "Rb2CuTaSe4", "space_group": "Fddd", "property": "point defect", "of": {"defect": "Cu on Ta's site"}, "method": {"name": "DD-RSH-CAM supercell at one k-point, with the atoms held where r²SCAN+rVV10 left them after a search in PBEsol, and corrected for its size", "program": "VASP 6.6.1, with our DFT code for the band gap and the permittivities, and pydefect 0.10.1 for the correction"}, "notes": ["Charges from +2 to −4 were calculated, in a supercell of 48 atoms whose images lie 11.0 Å apart. There, at one mean-value k-point, away from Γ, VASP relaxed 26 defect structures with PBEsol, and then, with r²SCAN+rVV10, the best at each charge that the defect held. A relaxation stops, often at its first step in the second functional, once it is predicted to gain under 4 meV more in the first or 8 meV in the second, and that gain is counted. One that runs out of steps may have up to 50 meV left. The size correction (after Kumagai and Oba) uses a static permittivity of 6.3 to 7.5 by axis.", "Where Cu has a partly filled d or f shell, its levels are less sure, since its structures and spins come from semilocal functionals, and a hybrid too can misplace such a shell.", "Each charge's spin was chosen at a k-point that splits degenerate levels, and in PBEsol unless another came close there, so a higher one may be the true one. Only the nearest neighbours are listed, so longer bonds may be left out.", "The remaining notes are on the crystal's structure and ground state.", "r²SCAN+rVV10 puts Cu's and Ag's filled d levels too high, so such a compound's gap is typically 0.6 to 1.1 eV too narrow, and can close."], "caution": "Some of these results are doubtful; see the notes after them.", "values": {"host_band_gap_eV": 3.83, "stable_charges": [1, 0, -2, -3], "transition_levels": [{"charges": "+1/0", "above_valence_band_eV": 1.13, "below_conduction_band_eV": 2.7}, {"charges": "0/-2", "above_valence_band_eV": 2.15, "below_conduction_band_eV": 1.69}, {"charges": "-2/-3", "above_valence_band_eV": 3.05, "below_conduction_band_eV": 0.78}]}, "structure": {"origin_choice": 2, "cell": {"a": 5.737, "b": 13.816, "c": 24.436}, "sites": [["Rb", "16g", 0.125, 0.125, 0.4457], ["Cu", "8a", 0.125, 0.125, 0.125], ["Ta", "8b", 0.125, 0.125, 0.625], ["Se", "32h", 0.1198, 0.2747, 0.9314]], "relaxed_in": "r²SCAN+rVV10", "starting_structure": "a measured one from the Crystallography Open Database"}, "ground_state": {"method": "r²SCAN+rVV10", "program": "our DFT code", "energy_above_hull_meV_per_atom": 0, "magnetic_order": "none"}, "notes_on_the_results": {"notes": ["VASP then ran DD-RSH-CAM on seven of the defect's structures and on the perfect cell, with the atoms held. Those are the states that were stable in r²SCAN or might become so, with any other spin that lay lowest in PBEsol but that neither of the two could hold, and the hybrid hasn't tested any other charge. The valence-band top is the perfect cell's highest level, moved by r²SCAN's step from its k-point to the true top, and the gap of 3.8 eV is DD-RSH-CAM's by our DFT code. These values leave out spin–orbit coupling, which narrows the ground state's gap by 0.04 eV. DD-RSH-CAM's share of exact exchange falls from 100% at short range to 22% at long range, which is the inverse of the crystal's electronic permittivity, and is half way between at 0.4 Å. Where a band edge is made of d levels whose shell isn't full, DD-RSH-CAM's gap can be far too wide: by 1 to 3 eV in the monoxides from MnO to NiO (Liu et al., 2020, J. Phys.: Condens. Matter 32, 015502). In our tests it is 0.7 eV too wide in TiO₂, whose shell is empty, and in LiCoO₂, whose cobalt has no moment, it is 6.5 eV where HSE06 gives 4.2. In our tests DD-RSH-CAM gives Cu₂O its measured gap, but makes those of CuCl, CuBr and CuI 0.5 to 0.8 eV too wide.", "As the Fermi level rises through the gap, the defect's charge goes from +1 to 0, then −2, then −3. (+1/0) lies 1.13 eV above the valence-band top and 2.70 eV below the conduction-band bottom. (0/−2) lies 2.15 eV above the valence-band top and 1.69 eV below the conduction-band bottom. It takes more than one electron at once (negative U), and there the charge −1 lies 0.20 eV higher. (−2/−3) lies 3.05 eV above the valence-band top and 0.78 eV below the conduction-band bottom.", "Counting from the valence-band top, the study from r²SCAN+rVV10's energies, in HSE06's gap of 2.9 eV, has (+1/0) at 0.47 eV; (0/−1) at 1.07 eV; (−1/−2) at 2.12 eV. That puts (+1/0) 2.44 eV, (0/−1) 1.84 eV and (−1/−2) 0.79 eV below HSE06's conduction-band bottom.", "At a charge of −3, with one unpaired electron and 91% of the atoms' spin on one Cu, it has 4 Se at 2.47 Å and 2 Cu at 2.85 to 2.88 Å, where Ta had 4 Se at 2.41 Å and 2 Cu at 2.87 Å. At a charge of −2, with two unpaired electrons and 49% of the atoms' spin on one Cu, it has 4 Se at 2.42 Å and 2 Cu at 2.82 to 2.86 Å, where Ta had 4 Se at 2.41 Å and 2 Cu at 2.87 Å. At a charge of 0, it has 4 Se at 2.29 to 2.37 Å and 1 Cu at 2.69 Å, where Ta had 4 Se at 2.41 Å and 2 Cu at 2.87 Å (of which 1 Cu is now 3.38 Å away), and lies 0.4 Å off the site, and one Se atom has moved 2.0 Å off its site, and two Se have formed a bond of 2.47 Å. At a charge of +1, with one unpaired electron and 68% of the atoms' spin on two Cu, it has 4 Se at 2.31 to 2.35 Å and 1 Cu at 2.75 Å, where Ta had 4 Se at 2.41 Å and 2 Cu at 2.87 Å (of which 1 Cu is now 3.16 Å away), and lies 0.3 Å off the site, and one Se atom has moved 1.9 Å off its site, and two Se have formed a bond of 2.48 Å.", "At a charge of +2, DD-RSH-CAM leaves a force of 1.5 eV/Å, net of any in the perfect cell, on an atom of a localised state that misses being stable by 0.30 eV, so that state might gain up to some tenths of an eV by relaxing.", "In r²SCAN another spin lay about as low at a charge of 0 and −1. The hybrid may not have been run with that spin, so such a charge may be more stable than it seems here."], "on_the_method": {"known_error": "This sort of defect wasn't checked systematically, but donors' levels deeper than 0.1 eV were 0.4 eV from measured ones on average, and anion vacancies' 0.2 eV."}}, "run_times": {"this_property": ["Our DFT code, r²SCAN DFPT permittivity and Born charges with their ground state (16 atoms, 40 k-points, further k-points of its own for the field's response): 22 s on 16 vCPUs (AMD EPYC).", "Our DFT code, RPA@r²SCAN dielectric matrix at one q-point with its ground state (16 atoms, 3 k-points, 2,020 empty bands, 150 eV screening cutoff): 2.9 min on 16 vCPUs (Intel Xeon).", "Our DFT code, DD-RSH-CAM single point (16 atoms, 24 k-points): 7.7 min on 16 vCPUs (Intel Xeon).", "Our DFT code, DD-RSH-CAM's screened stand-in single point with band energies (16 atoms, 24 k-points, bands at 4 k-points): 7.6 min on 16 vCPUs (Intel Xeon).", "Our DFT code, r²SCAN single point, 2 runs (16 atoms): 17 s (20 k-points) and 29 s (80 k-points) on 4 vCPUs (AMD EPYC).", "Our DFT code, r²SCAN single point with band energies, 2 runs (16 atoms, 20 k-points): 12 s (bands at 27 k-points) and 17 s (bands at 64 k-points) on 16 vCPUs (AMD EPYC).", "Our DFT code, HSE06 single point with band energies (16 atoms, 24 k-points, bands at 4 k-points): 3.4 min on 16 vCPUs (Intel Xeon).", "Our DFT code, r²SCAN single point with band energies (16 atoms, 75 k-points, bands at 4 k-points): 32 s on 4 vCPUs (Intel Xeon).", "Our DFT code, r²SCAN DFPT Γ-point phonons, permittivity and Born charges with their ground state (16 atoms, 40 k-points, further k-points of its own for the field's response): 76 s on 16 vCPUs (Intel Xeon).", "pydefect, finite-size charge corrections, 34 runs: 1 to 3 s each on 4 vCPUs, summing to 74 s.", "Its runs, timed or not, include those on the perfect crystal, and the semilocal search for the defect's structures."]}}